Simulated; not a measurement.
{"formula": "YTi2Rh3", "space_group": "P4/mmm", "property": "relaxed structure and formation energy", "method": {"name": "r²SCAN", "program": "dft", "known_error": "On alloys and other crystals with few anions or none in our tests, it missed measured formation enthalpies by 0.05 eV per atom and volumes by 1.5% on average. Its competing phases and elements may have used any of our builds. Put on one zero, their energies agreed within 0.13 meV per atom in nine of ten, but about one magnetic run in fifty ended in another state."}, "notes": ["A learned potential took the relaxation's first steps, and DFT finished it. No distortion of lower symmetry was looked for, except any that an order of spins or orbitals brings, so the crystal may be unstable against one.", "The hull is built from a list of measured and predicted phases of these elements, in the same method. Most of those were relaxed by a learned potential and then loosely by DFT, which in a few left the potential's cell as it was.", "In our tests the cohesive energies of 22 transition metals missed by 0.4 eV per atom on average, and a compound carries its elements' errors in proportion.", "The states at the Fermi level are averaged over about 0.1 eV.", "A label such as Rh1 counts that element's sites, in the structure's order.", "The formation energy is relative to hcp Y (ferromagnetic in r²SCAN, unlike the real metal; the moments lower that metal by about 40 meV per Y atom), ω-Ti (lower in r²SCAN than its usual form) and fcc Rh.", "Our list of phases has no other structure of this formula, so none was compared."], "structure": {"cell": {"a": 3.089, "c": 10.359}, "sites": [["Y", "1a", 0, 0, 0], ["Ti", "2g", 0, 0, 0.3438], ["Rh", "1d", 0.5, 0.5, 0.5], ["Rh", "2h", 0.5, 0.5, 0.2114]], "relaxed_in": "r²SCAN", "before_relaxation": {"source": "a calculated one from the Alexandria database", "space_group": "P4/mmm", "cell": {"a": 3.131, "c": 10.317}, "sites": [["Y", "1a", 0, 0, 0], ["Ti", "2g", 0, 0, 0.3447], ["Rh", "1d", 0.5, 0.5, 0.5], ["Rh", "2h", 0.5, 0.5, 0.2092]]}}, "values": {"formation_energy_eV_per_atom": -0.824, "energy_above_hull_meV_per_atom": 11, "cohesive_energy_eV_per_atom": 5.79, "band_gap_eV": 0.0, "states_at_fermi_level_per_eV_per_atom": 0.62, "unenhanced_sommerfeld_coefficient_mJ_per_K2_per_mol_of_atoms": 1.46, "density_g_per_cm3": 8.29, "volume_Å3_per_atom": 16.48, "magnetic_order": "none", "dimensions_of_bonding": 3, "is_polar": false, "nearest_neighbours_Å": {"Ti–Rh": 2.58, "Y–Y": 3.09}, "neighbours": {"Y": "4 Y at 3.09 Å, 8 Rh at 3.09 Å and 2 Ti at 3.56 Å", "Ti": "8 Rh (4 at 2.58 and 4 at 2.72 Å), 5 Ti (4 at 3.09 and 1 at 3.24 Å) and 1 Y at 3.56 Å", "Rh1": "8 Ti at 2.72 Å and 6 Rh (2 at 2.99 and 4 at 3.09 Å)", "Rh2": "4 Ti at 2.58 Å, 5 Rh (1 at 2.99 and 4 at 3.09 Å) and 4 Y at 3.09 Å"}, "lowest_mixture_of_other_formulas": [{"formula": "TiRh", "space_group": "Cmcm", "share_of_atoms": 0.667, "formation_energy_eV_per_atom": -0.814, "structure_is_by_analogy": true}, {"formula": "YRh", "space_group": "Pm-3m", "share_of_atoms": 0.333, "formation_energy_eV_per_atom": -0.874, "structure_is_from": "the Materials Project"}], "energy_above_that_mixture_meV_per_atom": 11}, "notes_on_the_results": {"notes": ["The relaxed crystal is itself among the listed phases, one from Alexandria.", "No lower state came from starting with parallel or opposed spins."]}, "run_times": {"relaxation_and_ground_state": ["The learned potential PET-MAD, first guess at the structure, which DFT may not use (6 atoms): 19 s on 4 vCPUs (AMD EPYC).", "r²SCAN single point, 12 runs: from 6 s (6 atoms, 324 k-points, light settings) to 25 s (12 atoms, 162 k-points, spin-polarised, light settings) on 4 vCPUs (AMD EPYC), summing to 2.8 min.", "r²SCAN relaxation (6 atoms, 392 k-points, 5 steps): 16 s on 4 vCPUs (AMD EPYC).", "r²SCAN single point with band energies (6 atoms, 486 k-points, bands at 207 k-points): 11 s on 4 vCPUs (AMD EPYC).", "Together these used 14 vCPU-minutes."]}}